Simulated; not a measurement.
{"formula": "RbBaCl3", "space_group": "R3c", "property": "orbital make-up of the electronic states", "method": {"name": "r²SCAN+rVV10, with Löwdin's projections of the states", "program": "our DFT code", "known_error": "In our tests on 61 crystals, our DFT code and VASP agreed within 0.05 eV on a centre and 1 point on a share nine times in ten, but another choice of orbitals often changes a share by 10 to 60% of itself, and typically moves a centre by 0.1 eV, or by 0.3 for an early metal's d and 0.7 for a metal's p."}, "notes": ["Our DFT code projects the states on free atoms' orbitals, made orthogonal by Löwdin's method, and our own script averages over energy, so counts and shares are approximate.", "A shell's centre is the mean energy of the middle 80% of its filled states, over all its element's atoms, and its marks are the means around their 10% and 90% points. Its count includes its share of the bonds, so a formally empty shell has one too.", "Energies are from the valence-band top, and states are counted down to −17 eV. A shell may have gaps between its marks, so its centre is a mean and needn't be a level. Weight in a distant band can pull a mark far out, and the centre too.", "The shares of the highest filled and the lowest empty state are means over any states that are degenerate with them. Those within 0.3 eV can differ, since a flatter band nearby can outweigh that state.", "The empty d shell of Ba is projected on for the shares, and not for the counts.", "The d shell of Ba is wide enough to take in part of the neighbours' states, so its weight in the filled states can be too high.", "These states are calculated without spin–orbit coupling, which would split Ba 5p and Rb 4p.", "The remaining notes are on the crystal's structure and ground state.", "The gap of a halide in r²SCAN+rVV10 is typically 25 to 35% too narrow, by our tests."], "caution": "Some of these results are doubtful; see the notes after them.", "values": {"filled_shells": {"Rb 4p": {"electrons_per_atom": 6.0, "centre_eV": -8.04, "lower_mark_eV": -8.1, "upper_mark_eV": -8.0}, "Ba 5p": {"electrons_per_atom": 6.0, "centre_eV": -9.96, "lower_mark_eV": -10.7, "upper_mark_eV": -9.7}, "Cl 3p": {"electrons_per_atom": 5.8, "centre_eV": -0.44, "lower_mark_eV": -1.0, "upper_mark_eV": -0.1}}, "shares_within_0.3_eV_of_the_valence_band_top_percent": {"Cl 3p": 97, "Ba 5d": 1, "the rest": 2}, "shares_within_0.3_eV_of_the_conduction_band_bottom_percent": {"Ba 5d": 4, "Cl 3p": 2, "the rest": 94}, "shares_of_the_highest_filled_state_percent": {"Cl 3p": 98, "the rest": 2}, "shares_of_the_lowest_empty_state_percent": {"Ba 5d": 3, "the rest": 97}}, "structure": {"cell": {"a": 8.094, "c": 19.998}, "sites": [["Rb", "6a", 0, 0, 0], ["Ba", "6a", 0, 0, 0.2205], ["Cl", "18b", 0.0645, 0.3641, 0.287]], "relaxed_in": "r²SCAN+rVV10", "starting_structure": "a calculated one from the Alexandria database"}, "ground_state": {"method": "r²SCAN+rVV10", "program": "our DFT code", "energy_above_hull_meV_per_atom": 88, "magnetic_order": "none"}, "notes_on_the_results": {"notes": ["The highest energy at which Rb 4p holds most of the states is −7.93 eV, and the next band begins 6.75 eV above that. The highest energy at which Ba 5p holds most of the states is −9.68 eV, and the next band begins 1.55 eV above that.", "The rest of the states lies in shells that aren't named, such as most elements' outer s, or in no orbital, as between the atoms. At the conduction-band bottom it is so large that the named shells are a poor description. Most metals' empty p shells aren't projected on, so their neighbours' counts and shares take in part of that weight."]}, "run_times": {"this_property": ["Our DFT code, r²SCAN+rVV10 single point with density of states, 2 runs (10 atoms, 4×4×4 k-mesh, 9×9×9 k-mesh for the density of states): 40 to 74 s each on 16 vCPUs (Intel Xeon).", "Of these, the runs added for the analysis of the shells (methods run: r²SCAN+rVV10) used 11 vCPU-minutes.", "Of these, the runs added for the analysis of the band edges (methods run: r²SCAN+rVV10) used 20 vCPU-minutes.", "A calculation may also rest on runs that weren't added for it."]}}